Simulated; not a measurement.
{"formula": "CuV3(PO4)6", "space_group": "R3", "property": "a calculation that gave no result", "of": {"calculation": "a core-hole calculation", "settings": {"element": "Cu", "functional": "hse06"}}, "method": {"name": "a core-hole calculation in HSE06, for the crystal as relaxed in r²SCAN", "program": "dft"}, "notes": ["The remaining notes are on the crystal's structure and ground state.", "r²SCAN can choose the wrong magnetic order, or give one to a crystal that really has none."], "caution": "The crystal's structure or ground state is in some doubt; see the notes after the results.", "structure": {"cell": {"a": 8.246, "c": 21.459}, "sites": [["Cu", "3a", 0, 0, 0.0019], ["V", "3a", 0, 0, 0.2203], ["V", "3a", 0, 0, 0.4972], ["V", "3a", 0, 0, 0.7148], ["P", "9b", 0.0046, 0.2812, 0.1063], ["P", "9b", 0.0014, 0.7203, 0.6083], ["O", "9b", -0.0107, 0.8127, 0.5477], ["O", "9b", 0.0686, 0.2131, 0.7608], ["O", "9b", -0.0048, 0.8175, 0.2684], ["O", "9b", 0.0812, 0.2224, 0.0527], ["O", "9b", 0.1428, 0.4922, 0.116], ["O", "9b", 0.1924, 0.7333, 0.3296], ["O", "9b", 0.1556, 0.4758, 0.834], ["O", "9b", 0.1952, 0.7503, 0.6149]], "relaxed_in": "r²SCAN", "starting_structure": "a calculated one from the Materials Project"}, "ground_state": {"method": "r²SCAN", "program": "dft", "energy_above_hull_meV_per_atom": 41, "magnetic_order": "antiferromagnetic"}, "notes_on_the_results": {"notes": ["The supercell needed more memory than a run is given here.", "The remaining notes are on the crystal's structure and ground state.", "Without a U, the gap in r²SCAN of a compound with moments on an open d shell can be several times too narrow."]}, "run_times": {"this_calculation": ["HSE06 single point (68 atoms, 16 k-points, spin-polarised): 2.8 min on 16 vCPUs (AMD EPYC).", "PBEsol+U DFPT permittivity and Born charges with their ground state (68 atoms, 32 k-points, further k-points of its own for the field's response, spin-polarised): 4.5 min on 16 vCPUs (AMD EPYC).", "pydefect, image-charge correction: 2 s on 4 vCPUs (AMD EPYC).", "HSE06 ΔSCF core-level binding energy from a ground state and a core-hole run, out of memory (272 atoms, 4 k-points, spin-polarised): 2.4 min on 16 vCPUs (Intel Xeon).", "Together these used 2.6 vCPU-hours."]}}